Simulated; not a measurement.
{"formula": "AgCd3PS6", "space_group": "Cc", "property": "orbital make-up of the electronic states", "method": {"name": "r²SCAN, with Löwdin's projections of the states", "program": "our DFT code", "known_error": "In our tests on 61 crystals, our DFT code and VASP agreed within 0.05 eV on a centre and 1 point on a share nine times in ten, but another choice of orbitals often changes a share by 10 to 60% of itself, and typically moves a centre by 0.1 eV, or by 0.3 for an early metal's d and 0.7 for a metal's p."}, "notes": ["Our DFT code projects the states on free atoms' orbitals, made orthogonal by Löwdin's method, and our own script averages over energy, so counts and shares are approximate.", "A shell's centre is the mean energy of the middle 80% of its filled states, over all its element's atoms, and its marks are the means around their 10% and 90% points. Its count includes its share of the bonds, so a formally empty shell has one too.", "In our tests against measurement (in arXiv:1505.05245 and arXiv:2007.11150), r²SCAN put the d states of Zn and Cd 1.6 to 3.2 eV too high.", "Energies are from the valence-band top, and states are counted down to −12 eV, or −17 for Cd 4d, P 3p and S 3p. A shell may have gaps between its marks, so its centre is a mean and needn't be a level. Weight in a distant band can pull a mark far out, and the centre too.", "The shares of the highest filled and the lowest empty state are means over any states that are degenerate with them. Those within 0.3 eV can differ, since a flatter band nearby can outweigh that state.", "The remaining notes are on the crystal's structure and ground state.", "r²SCAN puts Cu's and Ag's filled d levels too high, so such a compound's gap is typically 0.6 to 1.1 eV too narrow, and can close."], "caution": "Some of these results are doubtful; see the notes after them.", "values": {"filled_shells": {"Ag 4d": {"electrons_per_atom": 9.9, "centre_eV": -2.43, "lower_mark_eV": -3.6, "upper_mark_eV": -0.6}, "Cd 4d": {"electrons_per_atom": 10.0, "centre_eV": -7.88, "lower_mark_eV": -8.2, "upper_mark_eV": -7.3}, "P 3p": {"electrons_per_atom": 2.8, "centre_eV": null, "lower_mark_eV": null, "upper_mark_eV": -4.4}, "S 3p": {"electrons_per_atom": 4.9, "centre_eV": -2.54, "lower_mark_eV": -6.0, "upper_mark_eV": -0.6}}, "shares_within_0.3_eV_of_the_valence_band_top_percent": {"S 3p": 71, "Ag 4d": 24, "Cd 4d": 2, "the rest": 4}, "shares_within_0.3_eV_of_the_conduction_band_bottom_percent": {"S 3p": 35, "P 3p": 2, "Ag 4d": 1, "Cd 4d": 1, "the rest": 62}, "shares_of_the_highest_filled_state_percent": {"S 3p": 72, "Ag 4d": 25, "Cd 4d": 1, "the rest": 2}, "shares_of_the_lowest_empty_state_percent": {"S 3p": 23, "Ag 4d": 1, "the rest": 76}}, "structure": {"cell": {"a": 12.367, "b": 7.167, "c": 12.386, "beta": 110.93}, "sites": [["Ag", "4a", 0, 0.2061, 0], ["Cd", "4a", 0.1397, 0.4383, 0.3477], ["Cd", "4a", 0.2812, 0.0896, 0.8408], ["Cd", "4a", 0.3153, 0.3631, 0.1486], ["P", "4a", 0.0623, 0.2703, 0.5881], ["S", "4a", 0.0202, 0.0356, 0.6605], ["S", "4a", 0.1826, 0.2598, 0.9557], ["S", "4a", 0.2398, 0.2701, 0.6402], ["S", "4a", 0.3081, 0.2533, 0.3364], ["S", "4a", 0.4933, 0.0004, 0.1366], ["S", "4a", 0.4935, 0.2544, 0.9102]], "relaxed_in": "r²SCAN", "starting_structure": "a calculated one from the Materials Cloud three-dimensional crystals database, as copied in the data set Massive Atomic Diversity"}, "ground_state": {"method": "r²SCAN", "program": "our DFT code", "energy_above_hull_meV_per_atom": 1, "magnetic_order": "none"}, "notes_on_the_results": {"notes": ["Part of P 3p lies far down, among the s bands, which pull its lower mark down to −13.3 eV, and can pull its centre too, which comes out at −8.08 eV, so neither is given as a value.", "The rest of the states lies in shells that aren't named, such as most elements' outer s, or in no orbital, as between the atoms. At the conduction-band bottom it is so large that the named shells are a poor description. Most metals' empty p shells aren't projected on, so their neighbours' counts and shares take in part of that weight."]}, "run_times": {"this_property": ["Our DFT code, r²SCAN single point with density of states (22 atoms, 5×5×5 k-mesh, 10×10×10 k-mesh for the density of states): 3.4 min on 16 vCPUs (AMD EPYC)."]}}